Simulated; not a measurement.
{"material": "amorphous Al₂O₃", "defect": "interstitial C", "method": "These results are calculated by density functional theory, in the hybrid HSE06 unless a key names another functional. The film is modelled by 6 periodic cells, with no surface, which were chosen from 8 for a low energy and a wide gap. First the learned potential PET-MAD-S 1.6 quenched them from the melt at about 60 K/ps, with springs to keep hot anions from pairing. r²SCAN then aged each by keeping whichever of over 100 local disturbances lowered it, and r²SCAN+rVV10 relaxed it to zero stress. Plain r²SCAN then relaxed its atoms once more. Each site is a random hollow of a cell. The film only relaxes about the defect, and isn't melted or annealed with it, so an impurity that was there during growth may be bonded otherwise. The search can move the defect by a bond or more, and to another place at each charge. Our plane-wave PAW DFT code relaxed each charge at fixed volume and spin, first in r²SCAN (500 eV) from distorted starts and from the neighbouring charges' structures, and then in HSE06 (450 eV) from the best of those, at the k-point (¼, ¼, ¼), with Γ too for the band edges. Spin–orbit coupling and zero-point motion are left out. Charged cells have Kumagai and Oba's correction, and vertical levels that of Gake et al., both in our own code, with the film's dielectric constants from perturbation theory in r²SCAN, at Γ in one to three of its cells.", "known_error": "In our tests, mostly on vacancies, H and main-group guests in oxides and nitrides, a site's thermodynamic level in HSE06 moved by 0.05 eV in VASP at the same structures (root mean square), by 0.2 in a cell four times as large, and by 0.2 with 60% more starts, which moved a mean of six sites by 0.1. Most hardly moved, and a few by 1 eV or more. Those starts moved HSE06's vertical levels by 0.4 eV, and formation energies in both HSE06 and r²SCAN by 0.2, apart from two sites in Si₃N₄. Where we compared them, HSE06's gaps of such cells lay from about 1.5 eV under measured ones (SiO₂ and AlN) to about 1 over (Nb₂O₅), so whether a level near an edge is in a real film's gap isn't settled.", "check_against_measurements": "In HSE06, eleven vertical levels in amorphous oxides were 0.9 eV from measured absorption, photoemission and detrapping energies (root mean square), which misses our bar of 0.6, though an absorption also has the attraction that these leave out. The error in a change was 1.2 eV, against 2.1 for predicting none. HSE06's thermodynamic levels in two silicate glasses failed against redox potentials in melts: under 80% of pairs were in order, and changes were worse than predicting none. A melt compensates each charge and these cells don't, and the errors follow the defect's charge, by about 1 eV for each unit.", "definitions": "A level is the Fermi level at which two relaxed charges are equal in energy, whatever barrier lies between them. A vertical level keeps the atoms of its first charge, and has no attraction between electron and hole. Each method's edges are its own highest filled and lowest empty levels of the same cell with nothing added. They can be tail states, and they and the film's own traps can lie on the miscoordinated atoms that a fast quench leaves. U is the level at which a charge gains an electron less that at which it loses one. It is given only at sites where every carrier is on or beside the defect, and the spin on the C changes in both steps with no bond between anions made or broken, so its mean needn't be the difference of the mean levels. A carrier counts as spread if under about half of it lies in a sphere of 15 atoms' volume. So small a cell can't hold a shallow, hydrogen-like state. A state with no unpaired electron is spin-restricted. Each method has its own state of each charge, which is the lowest that it found, except that one with a spread carrier has to be 0.7 eV lower to count, and one with a carrier trapped elsewhere 0.5 eV. Charges that weren't tried can be lower, as the film itself can trap further carriers. A bond is any contact within 0.45 Å of the covalent radii's sum that no third atom bridges at over 80°. Formation energies have the Fermi level at the method's own valence edge, and exchange atoms with graphite. They leave out what the glass itself gained, where undoing the defect shows a gain. If the C held all the change, its formal valence would be the charge. An atom's spin or share is that in its Voronoi cell.", "charges_tried": ["+3", "+2", "+1", "0", "−1", "−2", "−3"], "charges_left_out_as_too_large_for_the_cell": ["+4", "−4"], "site": "5 of 6", "place_angstrom": [9.6, 5.96, 4.36], "the_host_cells_atoms_by_number_of_bonds_in_r2scan": {"Al": {"4": 24, "5": 18, "6": 2}, "O": {"2": 4, "3": 58, "4": 4}}, "structure_before_relaxing_made_from_the_r2scan_host": {"lattice_angstrom": [[10.76, 0.053, -0.124], [0.053, 10.451, 0.085], [-0.123, 0.085, 10.452]], "positions_angstrom": {"Al1": [5.57, 2.21, 2.63], "Al2": [6.56, 7.58, 10.44], "Al3": [8.26, 2.24, 7.97], "Al4": [1.29, 0.27, 4.81], "Al5": [3.82, 8.8, 1.04], "Al6": [1.55, 2.89, 6.32], "Al7": [9.18, 9.46, 0.87], "Al8": [4.74, 8.93, 8.48], "Al9": [1.46, 7.59, 5.53], "Al10": [5.71, 5.03, 8.74], "Al11": [4.79, 2.95, 6.31], "Al12": [0.52, 2.79, 3.82], "Al13": [7.01, 4.79, 1.19], "Al14": [9.42, 7.19, 7.05], "Al15": [5.37, 8.27, 4.06], "Al16": [2.75, 3.85, 2.06], "Al17": [10.48, 10.25, 8.64], "Al18": [10.44, 5.08, 5.86], "Al19": [2.83, 6.94, 2.74], "Al20": [4.54, 10.47, 5.92], "Al21": [7.46, 10.22, 8.78], "Al22": [10.41, 4.63, 1.31], "Al23": [8.62, 9.51, 6.16], "Al24": [3.4, 6.16, 10.21], "Al25": [3.14, 4.82, 4.74], "Al26": [3.12, 3.59, 9.37], "Al27": [5.78, 2.25, 10.0], "Al28": [2.93, 1.21, 8.31], "Al29": [8.92, 5.18, 9.27], "Al30": [6.13, 7.31, 6.44], "Al31": [8.54, 0.95, 3.16], "Al32": [6.01, 5.14, 3.85], "Al33": [3.06, 6.56, 7.48], "Al34": [6.32, 10.14, 1.97], "Al35": [1.05, 0.19, 1.58], "Al36": [1.97, 8.87, 8.66], "Al37": [7.49, 4.44, 6.65], "Al38": [0.41, 7.01, 9.93], "Al39": [7.26, 1.35, 5.45], "Al40": [3.32, 0.72, 3.01], "Al41": [8.61, 3.69, 3.66], "Al42": [7.81, 7.52, 2.64], "Al43": [0.09, 2.44, 9.64], "Al44": [0.0, 8.19, 3.4], "O45": [5.49, 1.46, 5.67], "O46": [1.37, 1.04, 3.14], "O47": [6.76, 8.82, 3.2], "O48": [6.01, 1.39, 1.1], "O49": [0.59, 1.65, 5.54], "O50": [2.71, 6.13, 5.79], "O51": [1.42, 7.17, 3.69], "O52": [3.29, 5.27, 3.04], "O53": [8.05, 2.66, 6.27], "O54": [7.42, 4.56, 4.71], "O55": [8.45, 0.11, 4.7], "O56": [7.04, 1.45, 9.08], "O57": [8.14, 3.91, 8.41], "O58": [0.55, 8.76, 9.71], "O59": [2.18, 8.19, 7.05], "O60": [5.66, 6.67, 4.78], "O61": [8.12, 8.06, 0.96], "O62": [2.06, 6.72, 9.09], "O63": [5.58, 8.93, 0.88], "O64": [3.78, 5.03, 8.49], "O65": [10.69, 9.37, 1.88], "O66": [9.83, 6.63, 8.74], "O67": [9.94, 9.14, 7.24], "O68": [5.09, 0.41, 3.1], "O69": [5.96, 3.98, 10.24], "O70": [1.73, 2.61, 9.02], "O71": [7.2, 2.04, 3.66], "O72": [0.63, 9.15, 4.82], "O73": [3.06, 0.19, 4.79], "O74": [4.6, 7.49, 7.51], "O75": [3.69, 2.42, 2.53], "O76": [8.96, 9.92, 9.63], "O77": [0.31, 1.04, 0.32], "O78": [3.44, 9.02, 9.66], "O79": [9.87, 1.58, 8.32], "O80": [6.56, 5.89, 7.41], "O81": [1.49, 0.12, 8.21], "O82": [6.68, 6.2, 2.35], "O83": [2.82, 10.17, 1.64], "O84": [3.09, 4.43, 0.42], "O85": [3.17, 2.38, 6.88], "O86": [5.46, 9.03, 5.64], "O87": [3.96, 8.22, 3.06], "O88": [7.87, 7.94, 6.38], "O89": [8.11, 0.08, 1.75], "O90": [8.69, 4.37, 1.95], "O91": [10.12, 4.03, 10.1], "O92": [0.2, 6.18, 1.0], "O93": [7.58, 5.92, 10.23], "O94": [5.14, 6.53, 10.01], "O95": [4.21, 10.43, 7.67], "O96": [2.98, 7.2, 1.03], "O97": [8.94, 5.47, 6.64], "O98": [10.19, 4.22, 4.36], "O99": [4.72, 4.14, 5.0], "O100": [0.75, 4.2, 7.04], "O101": [7.59, 0.22, 7.0], "O102": [0.03, 6.78, 6.06], "O103": [9.26, 7.51, 3.5], "O104": [5.93, 3.94, 2.46], "O105": [5.82, 3.59, 7.51], "O106": [4.11, 2.1, 9.4], "O107": [0.99, 3.67, 2.22], "O108": [6.44, 8.82, 8.99], "O109": [2.01, 3.51, 4.68], "O110": [9.7, 2.19, 3.15], "C111": [9.6, 5.96, 4.36]}}, "gap_in_hse06_ev": 5.31, "gap_in_r2scan_ev": 4.22, "levels": [{"charges": "+3/+2", "above_valence_edge_in_hse06_ev": 0.11, "below_conduction_edge_in_hse06_ev": 5.2, "above_valence_edge_in_r2scan_ev": -0.71}, {"charges": "+2/+1", "above_valence_edge_in_hse06_ev": 4.58, "below_conduction_edge_in_hse06_ev": 0.74, "above_valence_edge_in_r2scan_ev": 3.63}, {"charges": "+1/0", "above_valence_edge_in_hse06_ev": 3.14, "below_conduction_edge_in_hse06_ev": 2.17, "above_valence_edge_in_r2scan_ev": 2.14}, {"charges": "0/−1", "above_valence_edge_in_hse06_ev": 3.95, "below_conduction_edge_in_hse06_ev": 1.36, "above_valence_edge_in_r2scan_ev": 3.0}, {"charges": "−1/−2", "above_valence_edge_in_hse06_ev": 4.46, "below_conduction_edge_in_hse06_ev": 0.85, "above_valence_edge_in_r2scan_ev": 3.63}, {"charges": "−2/−3", "above_valence_edge_in_hse06_ev": 4.38, "below_conduction_edge_in_hse06_ev": 0.94, "above_valence_edge_in_r2scan_ev": 3.34}, {"charges": "+2/0", "above_valence_edge_in_hse06_ev": 3.86, "below_conduction_edge_in_hse06_ev": 1.46, "above_valence_edge_in_r2scan_ev": 2.89}, {"charges": "−1/−3", "above_valence_edge_in_hse06_ev": 4.42, "below_conduction_edge_in_hse06_ev": 0.9, "above_valence_edge_in_r2scan_ev": 3.49}], "vertical_levels": [{"from_charge": "+3", "to_charge": "+2", "above_valence_edge_in_hse06_ev": 3.2, "below_conduction_edge_in_hse06_ev": 2.12}, {"from_charge": "+1", "to_charge": "+2", "above_valence_edge_in_hse06_ev": 2.76, "below_conduction_edge_in_hse06_ev": 2.55}, {"from_charge": "0", "to_charge": "+1", "above_valence_edge_in_hse06_ev": 0.2, "below_conduction_edge_in_hse06_ev": 5.11}, {"from_charge": "0", "to_charge": "−1", "above_valence_edge_in_hse06_ev": 5.51, "below_conduction_edge_in_hse06_ev": -0.2, "notes_on_hse06": ["Here it lies within the conduction band."]}, {"from_charge": "−1", "to_charge": "0", "above_valence_edge_in_hse06_ev": 2.41, "below_conduction_edge_in_hse06_ev": 2.9}, {"from_charge": "−2", "to_charge": "−1", "above_valence_edge_in_hse06_ev": 1.93, "below_conduction_edge_in_hse06_ev": 3.38}, {"from_charge": "−3", "to_charge": "−2", "above_valence_edge_in_hse06_ev": 1.78, "below_conduction_edge_in_hse06_ev": 3.54}], "u_by_charge_in_hse06_ev": {"+2": 4.47, "+1": -1.44, "0": 0.81, "−1": 0.51, "−2": -0.08}, "states_in_hse06": [{"charge": "+3", "unpaired_electrons": 1, "carriers": "on or beside the defect", "lowest_of_the_charges_tried_at_fermi_levels": "below 0.11 eV", "formation_energy_in_r2scan_ev": -0.89, "correction_included_in_hse06_ev": 1.9, "bonds_of_the_added_C": "O at 1.20, O at 1.25, Al at 2.16 Å", "atoms_with_most_spin": [{"atom": "C111", "spin": 0.4}, {"atom": "O93", "spin": 0.29, "from_the_added_atom_angstrom": 1.2, "bonds": "C at 1.20 Å"}], "unpaired_electrons_tried_in_either_method": [1], "starts": {"HSE06": 1, "r²SCAN": 27}, "largest_force_ev_per_angstrom": 0.038, "relaxed_positions_of_atoms_that_moved_over_0.15_angstrom": {"Al2": [6.21, 8.02, 10.5], "Al3": [8.36, 2.1, 7.83], "Al5": [3.64, 9.01, 0.69], "Al7": [9.02, 9.29, 0.97], "Al8": [4.76, 9.03, 8.06], "Al9": [1.72, 7.62, 5.34], "Al10": [5.77, 4.79, 8.55], "Al13": [6.17, 5.0, 1.16], "Al14": [9.63, 7.29, 7.04], "Al15": [5.13, 8.16, 4.37], "Al17": [10.53, 10.22, 8.79], "Al18": [10.55, 5.24, 5.61], "Al19": [2.67, 6.97, 2.77], "Al20": [4.47, 10.57, 5.78], "Al22": [10.85, 4.63, 0.93], "Al24": [3.49, 6.22, 10.34], "Al26": [3.27, 3.6, 9.39], "Al29": [9.95, 4.75, 8.22], "Al30": [6.33, 7.2, 6.59], "Al34": [6.14, 10.17, 2.12], "Al36": [2.02, 9.02, 8.42], "Al38": [0.65, 7.01, 9.81], "Al41": [8.58, 3.3, 4.29], "Al42": [7.53, 7.55, 2.75], "Al43": [0.27, 2.26, 9.55], "Al44": [-0.14, 8.15, 3.49], "O47": [6.34, 8.73, 3.24], "O51": [1.16, 7.0, 3.59], "O53": [8.27, 2.55, 6.02], "O57": [8.46, 3.8, 8.2], "O58": [0.74, 8.75, 9.62], "O59": [2.39, 8.19, 6.95], "O60": [5.78, 6.64, 4.98], "O61": [7.82, 7.97, 0.98], "O62": [2.29, 6.65, 9.09], "O63": [5.36, 9.15, 0.9], "O64": [3.97, 4.97, 8.46], "O66": [10.22, 6.51, 8.55], "O68": [4.97, 0.46, 3.23], "O70": [1.88, 2.63, 8.97], "O73": [2.96, 0.31, 4.78], "O74": [4.79, 7.34, 7.61], "O76": [8.95, 9.78, 9.72], "O77": [0.39, 0.82, 0.17], "O78": [3.52, 9.03, 9.4], "O80": [6.77, 5.81, 7.56], "O82": [6.56, 6.12, 2.53], "O84": [3.26, 4.46, 0.45], "O85": [3.16, 2.53, 6.82], "O86": [5.41, 9.09, 5.87], "O87": [3.45, 7.99, 3.99], "O88": [7.97, 7.96, 6.52], "O89": [7.94, -0.08, 1.84], "O90": [9.14, 4.53, 1.56], "O91": [10.56, 3.97, 9.79], "O92": [0.66, 6.17, 0.88], "O93": [8.2, 5.73, 10.21], "O94": [5.31, 6.45, 10.48], "O95": [4.14, 10.57, 7.52], "O96": [3.18, 7.36, 1.14], "O97": [9.12, 5.51, 6.6], "O100": [0.49, 4.18, 7.09], "O101": [7.69, 0.31, 7.08], "O102": [0.16, 6.89, 5.95], "O103": [9.03, 7.68, 3.5], "O104": [5.72, 3.95, 2.5], "O105": [6.05, 3.49, 7.35], "O108": [6.32, 8.98, 8.98], "O109": [1.86, 3.64, 4.71], "C111": [8.29, 5.02, 0.78]}}, {"charge": "+2", "unpaired_electrons": 0, "carriers": "on or beside the defect", "lowest_of_the_charges_tried_at_fermi_levels": "above 0.11 eV and below 3.86 eV", "formation_energy_in_r2scan_ev": -1.6, "correction_included_in_hse06_ev": 0.83, "bonds_of_the_added_C": "O at 1.25, O at 1.30, Al at 1.99 Å", "unpaired_electrons_tried_in_either_method": [0, 2], "starts": {"HSE06": 1, "r²SCAN": 44}, "largest_force_ev_per_angstrom": 0.027, "relaxed_positions_of_atoms_that_moved_over_0.15_angstrom": {"Al2": [6.23, 7.98, 10.47], "Al5": [3.68, 8.97, 0.71], "Al7": [9.04, 9.32, 0.94], "Al8": [4.76, 9.07, 8.1], "Al9": [1.56, 7.62, 5.42], "Al10": [5.78, 4.9, 8.65], "Al13": [6.48, 4.87, 1.23], "Al14": [9.55, 7.27, 7.05], "Al15": [5.25, 8.21, 4.27], "Al18": [10.45, 5.18, 5.6], "Al20": [4.53, 10.58, 5.73], "Al22": [10.85, 4.67, 0.94], "Al24": [3.55, 6.16, 10.25], "Al28": [2.97, 1.29, 8.18], "Al29": [9.9, 4.76, 8.25], "Al30": [6.29, 7.23, 6.55], "Al34": [6.19, 10.17, 2.11], "Al36": [2.01, 9.02, 8.46], "Al38": [0.64, 7.02, 9.81], "Al41": [8.47, 3.5, 3.81], "Al42": [7.59, 7.5, 2.67], "Al43": [0.28, 2.28, 9.54], "O47": [6.53, 8.77, 3.23], "O51": [1.27, 7.09, 3.62], "O57": [8.39, 3.86, 8.34], "O58": [0.71, 8.77, 9.62], "O59": [2.3, 8.22, 6.95], "O60": [5.75, 6.66, 4.96], "O61": [7.86, 7.98, 0.92], "O62": [2.27, 6.7, 9.06], "O63": [5.4, 9.11, 0.92], "O64": [3.94, 5.02, 8.52], "O66": [10.15, 6.52, 8.59], "O68": [4.99, 0.43, 3.24], "O70": [1.87, 2.63, 8.9], "O74": [4.74, 7.41, 7.56], "O77": [0.41, 0.86, 0.17], "O78": [3.52, 9.1, 9.41], "O80": [6.74, 5.85, 7.55], "O82": [6.51, 6.16, 2.5], "O85": [3.15, 2.54, 6.8], "O86": [5.47, 9.1, 5.8], "O87": [3.66, 8.12, 3.65], "O89": [7.99, -0.04, 1.81], "O90": [8.12, 4.06, 2.08], "O91": [10.62, 4.0, 9.77], "O92": [0.69, 6.21, 0.89], "O93": [8.06, 5.46, 10.89], "O94": [5.39, 6.43, 10.28], "O95": [4.16, 10.58, 7.47], "O96": [3.23, 7.3, 1.05], "O98": [10.06, 4.25, 4.21], "O100": [0.42, 4.17, 7.08], "O103": [9.12, 7.55, 3.38], "O104": [5.59, 3.97, 2.52], "O105": [5.96, 3.56, 7.43], "O108": [6.32, 8.99, 8.97], "O109": [1.78, 3.7, 4.75], "C111": [8.88, 4.71, 1.24]}}, {"charge": "+1", "unpaired_electrons": 1, "carriers": "on or beside the defect", "formation_energy_in_r2scan_ev": 2.03, "correction_included_in_hse06_ev": 0.17, "bonds_of_the_added_C": "O at 1.35, O at 1.41, Al at 1.92 Å", "atoms_with_most_spin": [{"atom": "C111", "spin": 0.63}, {"atom": "O93", "spin": 0.16, "from_the_added_atom_angstrom": 1.3, "bonds": "C at 1.35, Al at 1.83 Å"}], "unpaired_electrons_tried_in_either_method": [1], "starts": {"HSE06": 1, "r²SCAN": 34}, "largest_force_ev_per_angstrom": 0.008, "relaxed_positions_of_atoms_that_moved_over_0.15_angstrom": {"Al2": [6.26, 7.93, 10.47], "Al5": [3.69, 8.96, 0.74], "Al7": [9.04, 9.35, 0.94], "Al8": [4.75, 9.07, 8.17], "Al13": [6.61, 4.74, 1.29], "Al15": [5.26, 8.19, 4.21], "Al18": [10.42, 5.18, 5.62], "Al20": [4.55, 10.56, 5.72], "Al22": [10.78, 4.72, 0.97], "Al28": [2.96, 1.27, 8.17], "Al29": [9.88, 4.78, 8.28], "Al30": [6.26, 7.26, 6.52], "Al34": [6.21, 10.15, 2.09], "Al36": [2.0, 8.98, 8.47], "Al38": [0.63, 7.03, 9.82], "Al41": [8.46, 3.54, 3.77], "Al42": [7.63, 7.44, 2.63], "Al43": [0.27, 2.32, 9.56], "O47": [6.55, 8.74, 3.18], "O51": [1.26, 7.11, 3.62], "O57": [8.37, 3.88, 8.37], "O58": [0.68, 8.78, 9.63], "O60": [5.72, 6.66, 4.94], "O61": [7.89, 8.01, 0.91], "O62": [2.26, 6.76, 9.04], "O63": [5.42, 9.08, 0.9], "O66": [10.14, 6.54, 8.6], "O68": [5.0, 0.41, 3.23], "O70": [1.85, 2.63, 8.86], "O77": [0.43, 0.89, 0.18], "O78": [3.49, 9.13, 9.44], "O80": [6.7, 5.88, 7.53], "O82": [6.47, 6.14, 2.49], "O85": [3.15, 2.52, 6.8], "O87": [3.68, 8.12, 3.58], "O89": [7.99, 0.0, 1.81], "O90": [8.12, 4.02, 2.08], "O91": [10.65, 4.04, 9.77], "O92": [0.78, 6.21, 0.9], "O93": [7.93, 5.51, 10.85], "O94": [5.32, 6.48, 10.09], "O95": [4.17, 10.55, 7.47], "O96": [3.25, 7.29, 1.04], "O98": [10.05, 4.25, 4.23], "O100": [0.4, 4.18, 7.1], "O103": [9.09, 7.64, 3.45], "O104": [5.58, 3.93, 2.56], "O108": [6.34, 8.99, 8.98], "O109": [1.77, 3.69, 4.78], "C111": [8.9, 4.92, 1.32]}}, {"charge": "0", "unpaired_electrons": 0, "carriers": "on or beside the defect", "lowest_of_the_charges_tried_at_fermi_levels": "above 3.86 eV and below 3.95 eV", "formation_energy_in_r2scan_ev": 4.17, "bonds_of_the_added_C": "O at 1.28, Al at 1.99, Al at 1.99 Å", "unpaired_electrons_tried_in_either_method": [0, 2], "starts": {"HSE06": 1, "r²SCAN": 49}, "largest_force_ev_per_angstrom": 0.037, "relaxed_positions_of_atoms_that_moved_over_0.15_angstrom": {"Al2": [6.44, 7.68, 10.39], "Al10": [6.0, 4.84, 8.61], "Al13": [6.25, 5.04, 1.08], "Al22": [10.77, 4.59, 1.15], "Al26": [3.31, 3.6, 9.43], "Al29": [8.73, 5.24, 9.47], "Al37": [7.62, 4.49, 6.47], "O57": [7.94, 4.03, 8.47], "O64": [3.91, 5.15, 8.63], "O69": [5.69, 3.97, 10.21], "O74": [4.72, 7.46, 7.61], "O77": [0.38, 0.99, 0.17], "O80": [6.37, 5.61, 7.03], "O82": [6.74, 6.13, 2.47], "O90": [8.16, 4.61, 0.85], "O91": [10.22, 4.04, 9.98], "O93": [7.09, 6.15, 9.58], "O94": [5.04, 6.51, 10.81], "O96": [2.8, 7.26, 1.02], "O104": [5.72, 3.98, 2.47], "O105": [5.62, 3.28, 7.76], "O106": [4.07, 1.96, 9.51], "O107": [1.14, 3.58, 2.22], "C111": [8.92, 4.37, 1.85]}}, {"charge": "−1", "unpaired_electrons": 1, "carriers": "on or beside the defect", "lowest_of_the_charges_tried_at_fermi_levels": "above 3.95 eV and below 4.42 eV", "formation_energy_in_r2scan_ev": 7.17, "correction_included_in_hse06_ev": 0.08, "bonds_of_the_added_C": "O at 1.39, Al at 1.89, Al at 1.92 Å", "atoms_with_most_spin": [{"atom": "C111", "spin": 0.72}, {"atom": "O90", "spin": 0.12, "from_the_added_atom_angstrom": 1.4, "bonds": "C at 1.39, Al at 1.86, Al at 1.87 Å"}], "unpaired_electrons_tried_in_either_method": [1, 3], "starts": {"HSE06": 1, "r²SCAN": 34}, "largest_force_ev_per_angstrom": 0.017, "relaxed_positions_of_atoms_that_moved_over_0.15_angstrom": {"Al2": [6.46, 7.67, 10.33], "Al3": [8.23, 2.36, 8.06], "Al10": [6.03, 4.85, 8.59], "Al13": [6.29, 5.01, 1.13], "Al22": [10.73, 4.62, 1.16], "Al26": [3.34, 3.59, 9.41], "Al29": [8.69, 5.27, 9.51], "Al37": [7.66, 4.48, 6.44], "Al41": [8.75, 3.84, 3.58], "O57": [7.94, 4.05, 8.45], "O61": [8.07, 7.93, 0.91], "O64": [3.91, 5.15, 8.62], "O69": [5.72, 3.99, 10.21], "O74": [4.75, 7.45, 7.62], "O77": [0.39, 0.97, 0.15], "O80": [6.35, 5.54, 6.95], "O82": [6.66, 6.15, 2.52], "O90": [8.11, 4.84, 0.76], "O91": [10.23, 4.06, 9.96], "O92": [0.51, 6.18, 0.98], "O93": [7.09, 6.25, 9.35], "O94": [5.11, 6.48, 10.79], "O102": [0.09, 6.84, 6.19], "O104": [5.72, 3.96, 2.49], "O105": [5.59, 3.25, 7.82], "O106": [4.07, 1.94, 9.53], "O107": [1.13, 3.57, 2.21], "O108": [6.39, 8.97, 9.0], "C111": [8.94, 4.54, 1.83]}}, {"charge": "−2", "unpaired_electrons": 0, "carriers": "on or beside the defect", "formation_energy_in_r2scan_ev": 10.8, "correction_included_in_hse06_ev": 0.45, "bonds_of_the_added_C": "O at 1.56, Al at 1.94, Al at 1.97, Al at 2.13 Å", "other_minima": [{"uncorrected_energy_over_this_in_hse06_ev": 0.08, "unpaired_electrons": 0}], "unpaired_electrons_tried_in_either_method": [0, 2], "starts": {"HSE06": 2, "r²SCAN": 34}, "largest_force_ev_per_angstrom": 0.021, "relaxed_positions_of_atoms_that_moved_over_0.15_angstrom": {"Al2": [6.41, 7.6, 10.47], "Al8": [4.71, 8.71, 8.66], "Al10": [5.86, 4.93, 8.59], "Al11": [4.75, 2.76, 6.46], "Al13": [6.48, 4.81, 1.1], "Al15": [5.51, 8.16, 3.84], "Al18": [10.62, 5.15, 5.97], "Al20": [4.55, 10.28, 5.92], "Al22": [10.67, 4.8, 1.26], "Al24": [3.28, 6.23, 10.17], "Al26": [3.3, 3.57, 9.41], "Al28": [2.96, 1.05, 8.38], "Al29": [8.64, 5.14, 9.63], "Al30": [6.12, 7.23, 6.29], "Al32": [5.96, 4.86, 4.16], "Al37": [7.7, 4.44, 6.55], "Al41": [8.89, 4.1, 3.56], "Al42": [8.03, 7.08, 2.28], "O47": [6.89, 8.65, 2.97], "O48": [6.11, 1.52, 1.09], "O53": [7.91, 2.63, 6.38], "O54": [7.56, 4.48, 4.71], "O57": [7.99, 3.99, 8.45], "O60": [5.74, 6.55, 4.58], "O61": [8.21, 8.02, 0.74], "O63": [5.54, 9.15, 0.8], "O66": [9.66, 6.57, 8.9], "O69": [5.54, 4.02, 10.23], "O71": [7.04, 1.92, 3.73], "O74": [4.67, 7.45, 7.37], "O78": [3.28, 9.27, 9.65], "O80": [6.38, 5.56, 6.96], "O82": [6.36, 6.48, 1.59], "O85": [3.14, 2.2, 6.93], "O86": [5.53, 8.92, 5.45], "O90": [8.13, 4.34, 0.8], "O92": [0.62, 6.25, 0.95], "O93": [7.01, 6.06, 9.56], "O94": [4.72, 7.2, 9.87], "O95": [4.23, 10.25, 7.66], "O98": [10.41, 4.35, 4.44], "O99": [4.7, 4.03, 5.18], "O102": [0.1, 6.84, 6.23], "O104": [5.84, 4.02, 2.59], "O105": [5.55, 3.28, 7.87], "O106": [4.05, 1.91, 9.54], "O110": [9.61, 2.41, 3.18], "C111": [8.84, 5.14, 1.93]}}, {"charge": "−3", "unpaired_electrons": 1, "carriers": "on or beside the defect", "lowest_of_the_charges_tried_at_fermi_levels": "above 4.42 eV", "formation_energy_in_r2scan_ev": 14.14, "correction_included_in_hse06_ev": 1.01, "bonds_of_the_added_C": "Al at 1.97, Al at 1.97, Al at 1.98, Al at 2.10 Å", "atoms_with_most_spin": [{"atom": "C111", "spin": 0.79}], "unpaired_electrons_tried_in_either_method": [1], "starts": {"HSE06": 1, "r²SCAN": 29}, "largest_force_ev_per_angstrom": 0.046, "relaxed_positions_of_atoms_that_moved_over_0.15_angstrom": {"Al2": [6.41, 7.8, 10.44], "Al3": [8.13, 2.42, 8.08], "Al4": [1.23, 0.42, 4.84], "Al5": [3.98, 8.56, 0.94], "Al8": [4.68, 9.06, 8.33], "Al10": [6.23, 4.83, 8.66], "Al11": [4.88, 3.06, 6.38], "Al12": [0.42, 2.79, 3.59], "Al13": [6.71, 4.89, 1.11], "Al16": [2.88, 3.79, 1.93], "Al17": [10.44, 10.23, 8.82], "Al18": [10.48, 5.18, 5.71], "Al20": [4.48, 10.5, 5.73], "Al22": [10.61, 4.54, 1.14], "Al23": [8.52, 9.54, 6.28], "Al26": [3.24, 3.56, 9.04], "Al28": [2.65, 1.15, 8.03], "Al29": [8.79, 5.22, 9.74], "Al31": [8.87, 1.16, 3.4], "Al34": [6.48, 10.24, 2.08], "Al35": [1.17, 0.08, 1.46], "Al36": [1.93, 8.75, 8.75], "Al37": [7.63, 4.55, 6.25], "Al41": [8.73, 4.1, 3.21], "O46": [1.48, 1.04, 2.95], "O49": [1.68, 1.24, 6.39], "O53": [7.93, 2.77, 6.33], "O54": [7.53, 4.66, 4.45], "O55": [8.33, 0.1, 4.8], "O56": [7.05, 1.52, 9.21], "O57": [8.02, 4.11, 8.61], "O58": [0.45, 8.64, 9.76], "O63": [5.69, 9.18, 0.9], "O64": [3.9, 5.23, 8.57], "O66": [9.71, 6.55, 8.86], "O67": [9.82, 9.12, 7.38], "O70": [1.71, 2.6, 8.82], "O73": [3.05, 0.07, 4.57], "O77": [0.36, 0.89, 0.18], "O80": [6.45, 5.64, 7.03], "O81": [1.4, -0.02, 8.48], "O83": [2.93, 10.02, 1.55], "O84": [3.11, 4.34, 0.27], "O85": [3.29, 3.07, 7.08], "O87": [4.05, 8.04, 2.89], "O89": [8.28, 0.11, 2.0], "O90": [9.53, 2.6, 2.58], "O91": [10.31, 3.96, 9.97], "O92": [0.37, 6.1, 1.0], "O93": [7.05, 6.14, 9.81], "O94": [4.82, 7.0, 10.6], "O95": [4.07, 10.49, 7.47], "O96": [2.69, 7.19, 0.98], "O97": [8.99, 5.54, 6.51], "O98": [10.25, 4.4, 4.14], "O100": [0.57, 4.15, 6.91], "O105": [5.82, 3.34, 7.76], "O107": [1.14, 3.6, 2.12], "O108": [6.34, 8.98, 8.97], "O110": [10.49, 1.47, 4.47], "C111": [8.67, 4.77, 1.35]}}]}